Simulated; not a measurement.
{"formula": "Sr2PdPt3Si4", "space_group": "P-4m2", "property": "Bader charges", "method": {"name": "r²SCAN, with Bader's analysis of the density", "program": "our DFT code", "known_error": "In our tests on over 100 crystals, our DFT code's and VASP's mean charges of an element differed by 0.01 e in the median, and by about 0.3 e at most, in perchlorates, where our DFT code's match a calculation with all the electrons."}, "notes": ["Sites are numbered by element in the order of the structure's list, and are given only where an element's atoms differ by 0.05 e or more.", "A Bader charge is not an oxidation state: in a salt it's usually smaller, and in an alloy it also counts how the atoms share the space.", "Our own script averages the atoms' charges, and gives any maximum of the density on a bond between two like atoms of a non-metal or metalloid to those atoms.", "Electrons between the atoms, as in an electride, count as an atom's unless the density has a maximum there.", "The values leave out spin–orbit coupling."], "structure": {"cell": {"a": 4.304, "c": 9.901}, "sites": [["Sr", "2g", 0, 0.5, 0.2542], ["Pd", "1a", 0, 0, 0], ["Pt", "1b", 0.5, 0.5, 0], ["Pt", "2g", 0, 0.5, 0.6219], ["Si", "1c", 0.5, 0.5, 0.5], ["Si", "1d", 0, 0, 0.5], ["Si", "2g", 0, 0.5, 0.8742]], "relaxed_in": "r²SCAN", "starting_structure": "a calculated one from the Alexandria database"}, "values": {"mean_charges_e": {"Sr": 1.4, "Pd": -0.66, "Pt": -1.62, "Si": 0.68}, "charges_of_unlike_sites_e": {"Pt1": -1.3, "Pt2": -1.78, "Si1": 0.81, "Si2": 0.82, "Si3": 0.55}, "mean_basin_volumes_Å3": {"Sr": 16.7, "Pd": 19.7, "Pt": 25.0, "Si": 13.8}}, "ground_state": {"method": "r²SCAN", "program": "our DFT code", "energy_above_hull_meV_per_atom": 1, "magnetic_order": "none"}, "run_times": {"this_property": ["Our DFT code, r²SCAN single point with Bader charges (10 atoms, 486 k-points): 44 s on 4 vCPUs (AMD EPYC)."]}}